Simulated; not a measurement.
{"property": "formation energy and charge levels of a defect in a 2D semiconductor or insulator", "host": "monolayer PtSe₂ (1T)", "formula": "PtSe2", "defect": "Fe on a site of Pt beside an adatom of H", "symbol": "Fe_Pt–H_ad", "series": ["Atoms on a site of Pt, beside an adatom of H, in monolayer PtSe₂, with what is put in changing", "Monolayers with Fe on the site of a cation beside H as an adatom, with the host changing"], "method": "Plane-wave PAW DFT in our DFT code, on a free-standing monolayer that repeats only in its plane, with no symmetry and no vibrations. r²SCAN+rVV10 made 125 rough relaxations in a cell of 36 sites at one k-point, from different sites, remade bonds, random moves and net spins, and from the lowest neutral shapes among 120 relaxations in a learned potential. The search had no starts from the learned potential PET-MAD. In 3,051 other cases its starts gave a neutral form over 0.1 eV (4% of a typical gap) below the other first starts' in 1.0%, and such a form of another defect in 2.4%. That test covered only neutral states. r²SCAN+rVV10 relaxed the lowest few at each charge in the main cell of 75 sites at Γ, and HSE06, which has no dispersion here, relaxed the lowest few of those, and each charge's shape at the next. r²SCAN+rVV10 also tried HSE06's lowest. rev-vdW-DF2 relaxed only r²SCAN+rVV10's lowest, or failing that HSE06's. Each of these three functionals has its own lattice, which is held. Forces were brought under 0.025 eV/Å. The charges from −2 to +2 were tried. The screened hybrid is a single point on HSE06's structure. It is r²SCAN with a share of exact exchange that follows the sheet's calculated screening, from 6% at short range to 100% at long range. Spin–orbit coupling is only in the values that name it, which are single points with any moment along the normal. Each listed charge's lowest state in the main cell was tested by our DFT code's search for lower electronic states. A charged cell is corrected to a lone defect by our own form of the dielectric-slab correction (after Komsa and others, Phys. Rev. X 4, 031044), with r²SCAN+rVV10's static polarisabilities and the far atoms' potentials.", "lab_check_and_known_error": "This kind missed its lab check for levels, sites and ionisation energies, and passed it for the type of doping. The levels were measured by tunnelling in Mo and W dichalcogenides on substrates, while these sheets are free, and are themselves uncertain by 0.1 to 0.35 eV. With spin–orbit shifts added, HSE06's one-electron levels missed 21 measured depths by 0.30 eV on average (14% of the gap, against a mark of 10%), mostly by being shallower, and ordered 87% of clearly different pairs rightly. Its charge transition levels missed 12 by 0.29 eV (15%), the screened hybrid's by 0.27 (14%), and both ordered only 55% rightly. HSE06 had the measured type of doping in 24 of 26 cases, and the site, shape or spin in 10 of 14, some of them measured on thicker crystals, and two hosts' ionisation energies missed by 3% on average. Before doubtful measurements were set aside those were 25 of 29, 10 of 15 and, for three hosts, 6%. No formation energy was checked against a measurement. In r²SCAN+rVV10, and mostly in Mo and W dichalcogenides, a cell about twice as large moved formation energies and levels by 0.02 eV on average (under 1% of the mean energy or gap), though a shallow carrier's can move by 0.2. In that functional VASP repeated 49 formation energies to 0.02 eV on average (0.7% of their mean size), and 99 levels to under 0.01 eV (0.3% of the gap). In 59 cases from across this kind, a search with three times the starts found an HSE06 state that was over 0.1 eV lower (4% of a typical gap) at 10 of 195 charges, by up to 0.85 eV, though at none in a Mo or W dichalcogenide.", "definitions": "A defect counts as named while its guests stay near their sites and no other atom leaves its own by most of a bond. Other defects of the same atoms, such as swaps, weren't searched in full. Charge transition levels are thermodynamic, between the lowest shapes and spins found at each charge, and include the weakly screened energy of charging a sheet in vacuum. Of the band gaps, only the screened hybrid's and G₀W₀'s have that energy too, so a level just beyond another method's edge (a negative depth) can be inside a free sheet's gap. The screened hybrid's depths can be a few tenths of an eV too large, as its gap is mostly wider than G₀W₀'s and lacks spin–orbit coupling. A substrate or a dielectric would narrow the gap, and make donors and acceptors shallower. A carrier spreads over the cell if its mean weight on the outer half of the atoms is over 60% of that on all. A charge that is only such a carrier isn't counted, and a method that doesn't hold a charge has no value for its levels. A defect that is positive at mid-gap acts as a donor, and one that is negative as an acceptor, while a neutral one may still be a deep trap. There two charges are given where a level lies within 0.1 eV, and a neutral defect's spread carrier counts as given up. The screening length is 2π times the in-plane polarisability. One-electron levels are Kohn–Sham eigenvalues above that method's valence band, aligned by the far atoms with no charge correction. They're among the ten bands on either side of the last filled one, less those that spread over the cell. Without spin or spin–orbit coupling each holds two electrons. HSE06's solid reservoirs have r²SCAN+rVV10's cells, which are scaled to its own minimum unless they hold layers, chains or molecules. In a limit that is rich in one of the host's elements, the monolayer sets the other's, and no further compound is considered. A method in which the monolayer is unstable against its elements has no such limits. Heights count from the bent sheet, and nearest atoms are in Å from the defect's middle, with z along the normal. Moments are Hirshfeld's. A small v is a vacancy.", "notes": ["HSE06 suits metals poorly, so its formation energies that rest on metallic Pt are less sure, though the levels don't rest on that. In HSE06, r²SCAN+rVV10 and rev-vdW-DF2 that metal has a cohesion of about 4.9, 6.1 and 5.9 eV an atom.", "The functionals differ over magnetic metals, and HSE06 suits them least, so formation energies from metallic Fe are less sure, though the levels don't rest on that. In HSE06, r²SCAN+rVV10 and rev-vdW-DF2 that metal has 2.9, 2.6 and 2.1 μB, and a cohesion of 3.3, 4.9 and 5.0 eV an atom.", "At the charge +2, HSE06 didn't hold a further hole at the defect.", "At the charge -2, HSE06 didn't hold a further electron at the defect."], "host_values": {"lattice_constants_Å": {"HSE06": [3.692], "r²SCAN+rVV10": [3.684], "rev-vdW-DF2": [3.719]}, "bonds_in_HSE06_Å": {"Pt–Se": [2.5]}, "band_gap_eV": {"HSE06": 1.98, "screened hybrid": 2.47, "r²SCAN+rVV10": 1.57, "rev-vdW-DF2": 1.3, "r²SCAN+rVV10 with spin–orbit coupling": 1.4, "G₀W₀ from r²SCAN, on HSE06's structure": 2.35}, "valence_band_from_the_vacuum_eV": {"HSE06": -6.13, "screened hybrid": -6.44, "r²SCAN+rVV10": -5.95, "rev-vdW-DF2": -5.86, "r²SCAN+rVV10 with spin–orbit coupling": -5.75}, "static_screening_length_in_r²SCAN+rVV10_Å": 45.9, "formation_energy_eV_per_formula_unit": {"HSE06": -1.55, "r²SCAN+rVV10": -1.06, "rev-vdW-DF2": -0.88}}, "formation_energy_when_neutral_eV": {"from bcc Fe, H₂ gas and fcc Pt": {"HSE06": 0.75, "r²SCAN+rVV10": 0.92, "rev-vdW-DF2": 1.37}, "on the two limits": "They are lower bounds, since a guest's own compounds with the host's elements may form first, which can raise them by several eV.", "Pt-rich, with Fe from bcc Fe and H from H₂ gas": {"HSE06": 0.75, "r²SCAN+rVV10": 0.92, "rev-vdW-DF2": 1.37}, "Se-rich, with Fe from bcc Fe and H from H₂ gas": {"HSE06": -0.8, "r²SCAN+rVV10": -0.14, "rev-vdW-DF2": 0.49}}, "energy_to_part_it_into_its_two_neutral_defects_eV": {"HSE06": 1.16, "r²SCAN+rVV10": 0.8, "rev-vdW-DF2": 0.38}, "charge_with_the_Fermi_level_at_mid_gap": {"HSE06": "0", "screened hybrid": "0", "r²SCAN+rVV10": "0", "rev-vdW-DF2": "0"}, "charges_stable_within_the_gap": {"HSE06": [1, 0, -1], "screened hybrid": [1, 0, -1]}, "charge_transition_levels": [{"transition": "(+1/0)", "from_the_vacuum_eV": {"HSE06": -5.94, "screened hybrid": -5.77, "r²SCAN+rVV10": -5.63, "rev-vdW-DF2": -5.38, "r²SCAN+rVV10 with spin–orbit coupling": -5.63}, "above_the_valence_band_eV": {"HSE06": 0.19, "screened hybrid": 0.67, "r²SCAN+rVV10": 0.32, "rev-vdW-DF2": 0.48, "r²SCAN+rVV10 with spin–orbit coupling": 0.12}, "below_the_conduction_band_eV": {"HSE06": 1.79, "screened hybrid": 1.81, "r²SCAN+rVV10": 1.25, "rev-vdW-DF2": 0.82, "r²SCAN+rVV10 with spin–orbit coupling": 1.28}}, {"transition": "(0/-1)", "from_the_vacuum_eV": {"HSE06": -4.61, "screened hybrid": -4.37, "r²SCAN+rVV10": -4.35, "rev-vdW-DF2": -4.52, "r²SCAN+rVV10 with spin–orbit coupling": -4.34}, "above_the_valence_band_eV": {"HSE06": 1.53, "screened hybrid": 2.07, "r²SCAN+rVV10": 1.6, "rev-vdW-DF2": 1.34, "r²SCAN+rVV10 with spin–orbit coupling": 1.41}, "below_the_conduction_band_eV": {"HSE06": 0.45, "screened hybrid": 0.4, "r²SCAN+rVV10": -0.03, "rev-vdW-DF2": -0.03, "r²SCAN+rVV10 with spin–orbit coupling": -0.02}}], "agreement_of_the_methods": "HSE06, r²SCAN+rVV10 and rev-vdW-DF2 agree on the sign of the formation energy from the elements, and span 0.62 eV, or 45% of the largest. HSE06, screened hybrid, r²SCAN+rVV10 and rev-vdW-DF2 agree on its charge at mid-gap. From the vacuum, the 4 functionals' (+1/0) levels span 0.56 eV, or 28% of HSE06's gap. From the vacuum, the 4 functionals' (0/-1) levels span 0.26 eV, or 13% of HSE06's gap.", "states": [{"charge": 1, "method": "HSE06", "net_spin_μB": 4, "structure": "One Fe lies 0.27 Å along the normal and 0.39 Å sideways from a site of Pt, with 5 Se at 2.41, 2.45 (×2) and 2.48 (×2) Å. From it, that site's other neighbours are 1 Se at 3.35 Å. One H lies 1.23 Å beyond the sheet's outer plane of atoms, leaning from its nearest atom, with 1 Se at 1.48 Å. The sheet bends by 0.2 Å across the cell. The Fe and the H are 4.82 Å apart.", "largest_moments_μB": ["Fe 3.58", "Se 0.24"], "Bader_charges_e": ["Fe +1.06", "H -0.06"], "one_electron_levels_in_the_gap_eV": {"HSE06": ["0.84: up, empty, 79% on Se, 12% on Fe, 9% on Pt", "1.57: down, empty, 45% on Se, 36% on Fe, 18% on Pt", "1.76 (×2): down, empty, 42% on Fe, 38% on Se, 20% on Pt", "1.84: down, empty, 41% on Fe, 36% on Se, 22% on Pt"], "r²SCAN+rVV10 with spin–orbit coupling": ["0.58: empty", "0.74: empty", "0.86 (×2): empty", "1.07: empty"]}, "charge_correction_eV": 0.76, "nearest_atoms": ["Fe 1.67 0.96 -0.26", "H -1.67 -0.96 2.63", "Se -0.71 -0.41 1.65", "Se -0.49 1.76 -1.19", "Se 1.27 -1.30 -1.19", "Se 3.40 1.96 -1.62", "Se 1.39 2.85 1.26", "Se 3.17 -0.22 1.27", "Se -2.38 -3.54 1.39", "Se -4.25 -0.29 1.39", "Pt -0.54 -2.42 0.16", "Pt -2.37 0.74 0.16", "Pt 5.03 0.79 -0.09", "Pt 3.20 3.96 -0.09", "Pt -0.50 3.95 0.03", "Pt 3.17 -2.40 0.03"], "next_states_found": [{"higher_by_eV": {"HSE06": 0.1}, "net_spin_μB": 4, "structure": "One Fe lies 0.28 Å along the normal and 0.38 Å sideways from a site of Pt, with 5 Se at 2.41, 2.45 (×2) and 2.48 (×2) Å. From it, that site's other neighbours are 1 Se at 3.62 Å. One H lies 1.64 Å along the normal and 1.12 Å sideways from a site of Pt, with 1 Se at 1.48 Å. The sheet bends by 0.2 Å across the cell. The Fe and the H are 2.48 Å apart."}]}, {"charge": 0, "method": "HSE06", "net_spin_μB": 5, "structure": "One Fe lies 0.26 Å along the normal and 0.40 Å sideways from a site of Pt, with 5 Se at 2.40, 2.54 (×2) and 2.58 (×2) Å. From it, that site's other neighbours are 1 Se at 3.26 Å. One H lies 1.22 Å beyond the sheet's outer plane of atoms, leaning from its nearest atom, with 1 Se at 1.48 Å. The Fe and the H are 4.73 Å apart.", "largest_moments_μB": ["Fe 3.89", "Se 0.19", "Se 0.17", "Se 0.17", "Se 0.14", "Se 0.14"], "Bader_charges_e": ["Fe +1.17", "H -0.07"], "one_electron_levels_in_the_gap_eV": {"HSE06": ["0.28: up, filled, 82% on Se, 9% on Fe, 9% on Pt", "1.84: down, empty, 47% on Se, 27% on Fe, 24% on Pt"], "r²SCAN+rVV10 with spin–orbit coupling": ["0.40: filled", "1.14: empty", "1.22: empty", "1.28: empty", "1.37: empty"]}, "nearest_atoms": ["Fe 1.63 0.94 -0.26", "H -1.63 -0.94 2.60", "Se -0.72 -0.42 1.55", "Se 3.35 1.93 -1.60", "Se 1.23 -1.41 -1.25", "Se -0.61 1.77 -1.25", "Se 1.33 2.91 1.32", "Se 3.18 -0.30 1.32", "Se -2.44 -3.56 1.38", "Se -4.31 -0.33 1.38", "Pt -0.60 -2.46 0.12", "Pt -2.43 0.71 0.12", "Pt 4.99 0.76 -0.08", "Pt 3.15 3.94 -0.08", "Pt -0.55 3.91 0.03", "Pt 3.11 -2.44 0.03"], "next_states_found": [{"higher_by_eV": {"HSE06": 0.08}, "net_spin_μB": 5, "structure": "One Fe lies 0.31 Å along the normal and 0.39 Å sideways from a site of Pt, with 5 Se at 2.40, 2.55 (×2) and 2.57 (×2) Å. From it, that site's other neighbours are 1 Se at 3.54 Å. One H lies 1.53 Å along the normal and 1.05 Å sideways from a site of Pt, with 1 Se at 1.48 Å. The sheet bends by 0.2 Å across the cell. The Fe and the H are 2.38 Å apart."}, {"higher_by_eV": {"HSE06": 0.08}, "net_spin_μB": 3, "structure": "One Fe lies 0.24 Å along the normal and 0.29 Å sideways from a site of Pt, with 5 Se at 2.46 (×2) and 2.48 (×3) Å. From it, that site's other neighbours are 1 Se at 3.20 Å. One H lies 1.22 Å beyond the sheet's outer plane of atoms, leaning from its nearest atom, with 1 Se at 1.48 Å. The Fe and the H are 4.67 Å apart."}]}, {"charge": -1, "method": "HSE06", "net_spin_μB": 4, "structure": "One Fe lies 0.20 Å along the normal and 0.24 Å sideways from a site of Pt, with 6 Se at 2.50, 2.58 (×2), 2.62 (×2) and 3.02 Å. One H lies 1.21 Å beyond the sheet's outer plane of atoms, leaning from its nearest atom, with 1 Se at 1.48 Å. The Fe and the H are 4.47 Å apart.", "largest_moments_μB": ["Fe 3.56", "Se 0.06", "Se 0.06", "Se 0.05"], "Bader_charges_e": ["Fe +1.01", "H -0.08"], "one_electron_levels_in_the_gap_eV": {"HSE06": ["0.05: up, filled, 86% on Se, 8% on Pt, 5% on Fe", "0.21: up, filled, 83% on Se, 13% on Pt", "0.29: up, filled, 79% on Se, 12% on Pt, 9% on Fe", "0.71: up, filled, 78% on Se, 13% on Fe, 9% on Pt", "0.14: down, filled, 84% on Se, 12% on Pt", "0.49: down, filled, 50% on Se, 39% on Fe, 10% on Pt"], "r²SCAN+rVV10 with spin–orbit coupling": ["0.08 (×2): filled", "0.27: filled", "0.74: filled", "1.05: filled"]}, "charge_correction_eV": 0.73, "nearest_atoms": ["Fe 1.53 0.87 -0.19", "H -1.53 -0.87 2.56", "Se -0.66 -0.37 1.47", "Se 3.35 1.98 -1.50", "Se -0.63 1.84 -1.29", "Se 3.24 -0.31 1.34", "Se 1.27 -1.45 -1.30", "Se 1.37 3.01 1.32", "Se -2.43 -3.52 1.37", "Se -4.28 -0.31 1.37", "Pt -2.41 0.76 0.09", "Pt -0.57 -2.44 0.09", "Pt 5.01 0.80 -0.05", "Pt 3.19 4.01 -0.06", "Pt 3.15 -2.41 0.02", "Pt -0.52 3.96 0.01"], "next_states_found": [{"higher_by_eV": {"HSE06": 0.07}, "net_spin_μB": 4, "structure": "One Fe lies 0.29 Å along the normal and 0.19 Å sideways from a site of Pt, with 5 Se at 2.51, 2.58 (×2) and 2.63 (×2) Å. From it, that site's other neighbours are 1 Se at 3.30 Å. One H lies 1.47 Å along the normal and 1.01 Å sideways from a site of Pt, with 1 Se at 1.49 Å. The Fe and the H are 2.16 Å apart."}, {"higher_by_eV": {"HSE06": 0.58}, "net_spin_μB": 6, "structure": "One Fe lies 0.05 Å sideways from a site of Pt, with 6 Se at 2.57 (×2), 2.59 (×3) and 2.70 Å. One H lies 1.22 Å beyond the sheet's outer plane of atoms, leaning from its nearest atom, with 1 Se at 1.49 Å. Of the host's atoms, these have drawn apart: Pt–Se from 2.50 to 3.07 Å. The Fe and the H are 3.22 Å apart."}]}], "lowest_neutral_shapes_of_the_search": [{"method": "r²SCAN+rVV10, roughly, in the small cell", "above_the_lowest_eV": 0.0, "net_spin_μB": 5, "structure": "One Fe lies 0.28 Å along the normal and 0.42 Å sideways from a site of Pt, with 5 Se at 2.38, 2.53 (×2), 2.56 and 2.58 Å. From it, that site's other neighbours are 1 Se at 3.24 Å. One H lies 1.21 Å beyond the sheet's outer plane of atoms, leaning from its nearest atom, with 1 Se at 1.48 Å. The Fe and the H are 4.71 Å apart."}, {"method": "r²SCAN+rVV10, roughly, in the small cell", "above_the_lowest_eV": 0.06, "net_spin_μB": 3, "structure": "One Fe lies 0.24 Å along the normal and 0.30 Å sideways from a site of Pt, with 5 Se at 2.44 (×3) and 2.45 (×2) Å. From it, that site's other neighbours are 1 Se at 3.43 Å. One H lies 1.50 Å along the normal and 1.03 Å sideways from a site of Pt, with 1 Se at 1.49 Å. The Fe and the H are 2.24 Å apart."}, {"method": "r²SCAN+rVV10, roughly, in the small cell", "above_the_lowest_eV": 0.35, "net_spin_μB": 1, "structure": "One Fe lies 0.07 Å sideways from a site of Pt, with 6 Se at 2.39, 2.42 (×2), 2.43 and 2.47 (×2) Å. One H lies 1.35 Å beyond the sheet's outer plane of atoms, in line with a site of Se along the normal, with 1 Se at 1.49 Å. The Fe and the H are 3.59 Å apart."}, {"method": "r²SCAN+rVV10, roughly, in the small cell", "above_the_lowest_eV": 0.44, "net_spin_μB": 1, "structure": "One Fe lies 0.11 Å along the normal and 0.12 Å sideways from a site of Pt, with 1 H at 1.94 Å and 5 Se at 2.42 (×3) and 2.45 (×2) Å. From it, that site's other neighbours are 1 Se at 3.12 Å. One H lies 1.49 Å along the normal and 0.95 Å sideways from a site of Pt, with 1 Se at 1.52 Å and 1 Fe at 1.94 Å. The Fe and the H are 1.93 Å apart."}], "run_times": ["r²SCAN+rVV10 single point in our DFT code (36 atoms): 16 s on 4 vCPUs (AMD EPYC).", "r²SCAN+rVV10 rough relaxations of the search, up to eight in turn, in our DFT code, 18 runs (37 atoms): 455 to 2,103 s each on 4 vCPUs (AMD EPYC 9755).", "relaxations with a learned potential, and not DFT (37 atoms): 7 s on one shared H100.", "r²SCAN+rVV10 single point in our DFT code, 5 runs (75 to 76 atoms): 33 to 247 s each on 16 vCPUs (AMD EPYC, AMD EPYC 9755).", "r²SCAN+rVV10 relaxation in our DFT code, 19 runs (76 atoms): 221 to 725 s each on 16 vCPUs (AMD EPYC 9755).", "HSE06 single point in our DFT code (75 atoms): 195 s on 16 vCPUs (AMD EPYC).", "HSE06 relaxation in our DFT code, 17 runs (76 atoms): 17 to 90 s each on one H100.", "HSE06 search for a lower electronic state in our DFT code, 5 runs (76 atoms): 41 to 95 s each on one H100.", "r²SCAN+rVV10 search for a lower electronic state in our DFT code, 5 runs (76 atoms): 371 to 1,087 s each on 16 vCPUs (AMD EPYC 9755, Intel Xeon Platinum 8488C).", "screened hybrid single point in our DFT code (75 atoms): 23 s on one H200.", "screened hybrid single point with a search for a lower electronic state in our DFT code, 3 runs (76 atoms): 79 to 167 s each on one H100.", "rev-vdW-DF2 single point in our DFT code (75 atoms): 33 s on 16 vCPUs (AMD EPYC).", "rev-vdW-DF2 relaxation with a search for a lower electronic state in our DFT code, 3 runs (76 atoms): 335 to 444 s each on 16 vCPUs (AMD EPYC 9755).", "r²SCAN+rVV10 spin–orbit single point in our DFT code (75 atoms): 12 s on one H100.", "r²SCAN+rVV10 spin–orbit single point with a search for a lower electronic state in our DFT code, 3 runs (76 atoms): 30 to 77 s each on one H100."]}